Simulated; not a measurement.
{"formula": "LaCuHf2N4", "space_group": "Cmcm", "property": "point defect", "of": {"defect": "Nb on Hf's site"}, "method": {"name": "r²SCAN supercell at one k-point, searched from several starting structures in PBEsol, relaxed in VASP, given its energies by single points in our DFT code, corrected for its size, and set against HSE06's band edges", "program": "VASP 6.6.1 for the supercells' structures, with our DFT code for their energies, our DFT code for the band edges and the permittivity, and pydefect 0.10.1 for the correction", "known_error": "Twenty donors' levels were 0.15 eV from measured ones on average, but the seven deeper than 0.1 eV were 0.4 off and the worst 1.4; formation energies were 0.5 eV off for Schottky and Frenkel pairs, nearly all in halides, and a like calculation of neutral oxygen vacancies was 0.8 eV off. All those tests but the oxygen vacancies' had VASP's energies for the supercells, and not our DFT code's. The cells weren't relaxed again in our DFT code, which would usually change the energies only slightly."}, "caution": "Some of these results are doubtful; see the notes after them.", "structure": {"cell": {"a": 3.302, "b": 10.955, "c": 11.208}, "sites": [["La", "4c", 0, 0.1028, 0.25], ["Cu", "4c", 0, 0.8375, 0.25], ["Hf", "8f", 0, 0.3657, 0.0556], ["N", "4a", 0, 0, 0], ["N", "4c", 0, 0.4417, 0.25], ["N", "8f", 0, 0.2634, 0.6051]], "relaxed_in": "r²SCAN", "starting_structure": "a calculated one from the Alexandria database"}, "values": {"host_band_gap_eV": 1.01, "stable_charges": [1, 0, -1], "transition_levels": [{"charges": "+1/0", "above_valence_band_eV": 0.92, "below_conduction_band_eV": 0.09}, {"charges": "0/-1", "above_valence_band_eV": 0.98, "below_conduction_band_eV": 0.03}], "formation_energy_with_fermi_level_at_valence_band_top_eV": {"+1": 0.35, "0": 1.27, "-1": 2.24}, "formation_energy_with_fermi_level_in_mid_gap_eV": 0.85, "growth_for_these_energies": {"chemical_potentials_from_elements_at_0_K_eV": {"Nb": -3.87, "Hf": -4.55}, "in_equilibrium_with": ["the phases into which the crystal would decompose, in its place", "solid LaN₂ from OQMD", "solid LaHf₃N₅ from our own calculations", "solid LaN from our own calculations", "solid La₃Nb₂N₆ from the Materials Project"]}, "unpaired_electrons": {"+1": 0, "0": 1, "-1": 0}}, "ground_state": {"method": "r²SCAN", "program": "our DFT code", "energy_above_hull_meV_per_atom": 38, "magnetic_order": "none"}, "notes_on_the_results": {"notes": ["Charges from +1 to −1 were calculated, in a supercell of 80 atoms whose images lie 9.9 Å apart. There, at one mean-value k-point, away from Γ, VASP relaxed ten defect structures with PBEsol, and then, with r²SCAN, the best at each charge that the defect held. A relaxation stops, often at its first step in the second functional, once it is predicted to gain under 4 meV more in the first or 8 meV in the second, and that gain is counted. One that runs out of steps may have up to 50 meV left. The size correction (after Kumagai and Oba) uses a static permittivity of 37 to 90 by axis, from our DFT code's perturbation theory with r²SCAN. That functional gives this crystal a direct gap of only 0.50 eV, so the permittivity is a rough one, from a coarse k-mesh that avoids the points of high symmetry.", "Aligned by the mean electrostatic potential, HSE06's valence-band top lies 0.56 eV below r²SCAN's, and its conduction-band bottom level with r²SCAN's, whose gap is 0.45 eV with the supercell's settings. These values leave out spin–orbit coupling, which hardly changes the ground state's gap. Unless it is said below, a deep level stays put while those edges move, so its depth changes by that edge's shift.", "The formation energies and levels are from single points in our DFT code with r²SCAN, at the same k-point, on the structures that VASP relaxed: the perfect cell's and the defect's at charges of +1, 0 and −1. The elements' energies are our DFT code's too, as the chemical potentials are. The structures, the spins and the orbitals that decide which states count are VASP's. So are r²SCAN's own gap and band edges above.", "At a charge of +1, it has 6 N at 2.06 to 2.35 Å, where Hf had 6 N at 2.12 to 2.33 Å. At a charge of 0, with one unpaired electron and 57% of the atoms' spin on one Nb, it has 6 N at 2.04 to 2.35 Å, where Hf had 6 N at 2.12 to 2.33 Å. At a charge of −1, it has 6 N at 2.03 to 2.36 Å, where Hf had 6 N at 2.12 to 2.33 Å.", "By these energies the crystal can't form from N₂ at 1000 K and 1 bar (−1.03 eV for N), so, of the growths that its competing phases allow, the one that needs the least of that gas is taken, whether or not it is the best. These energies put the crystal 38 meV per atom above its competing phases of other formulas, so it is taken as level with them, which narrows the chemical potentials' range or fixes them.", "Where Nb has a partly filled d or f shell, its levels are less sure, since r²SCAN misplaces such a shell. Not every starting structure settled in the search for a distortion that traps an electron at a charge of +1, so a lower state at a charge of 0 may have been missed.", "The level (0/−1) lies so near the conduction-band bottom that the charge −1 may not be stable. The charge 0 is stable by only 0.03 eV, which is within this method's error, so it may not be stable at all. Each charge's spin was chosen at a k-point that splits degenerate levels, and in PBEsol unless another came close there, so a higher one may be the true one. Only the nearest neighbours are listed, so longer bonds may be left out.", "The remaining notes are on the crystal's structure and ground state.", "In r²SCAN, a gap as narrow as this crystal's is often half the real one, or less."]}, "run_times": {"this_property": ["Our DFT code, r²SCAN single point (16 atoms, 48 k-points): 12 s on 4 vCPUs (AMD EPYC).", "Our DFT code, HSE06 single point with band energies (16 atoms, 96 k-points, bands at 2 k-points): 3.9 min on 16 vCPUs (AMD EPYC).", "Our DFT code, r²SCAN single point with band energies (16 atoms, 96 k-points, bands at 4 k-points): 17 s on 4 vCPUs (AMD EPYC).", "Our DFT code, r²SCAN DFPT permittivity and Born charges with their ground state (16 atoms, 40 k-points): 3.6 min on 16 vCPUs (AMD EPYC).", "Our DFT code, r²SCAN DFPT Γ-point phonons with their ground state (16 atoms, 40 k-points): 23 min on 16 vCPUs (AMD EPYC).", "pydefect, finite-size charge corrections, 10 runs: 2 to 4 s each on 4 vCPUs (Intel Xeon), summing to 25 s.", "Our DFT code, r²SCAN single point, 4 runs (80 atoms, 1 k-point): from 66 s (charged cell) to 4.7 min (spin-polarised) on 4 vCPUs (Intel Xeon), summing to 9.6 min.", "Its runs, timed or not, include those on the perfect crystal, and any on an element, but not those behind its hull of competing phases."]}}